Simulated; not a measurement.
{"formula": "Sc2InN", "space_group": "Cmcm", "property": "magnetic moments under pressure", "method": {"name": "r²SCAN, from cells of slightly less and more volume with the shape and atoms relaxed, at 0 K", "program": "dft", "known_error": "In our tests of r²SCAN on three strongly magnetic metals, the net moment's fall with pressure was within 12% of the measured one in two of them, but three times too small in YFe₂, and in 29 crystals whose d ln m/d ln V was 1 or more, another meta-GGA found no magnetic order in half, and typically differed by a factor of two in the rest."}, "caution": "The crystal's structure or ground state is in some doubt; see the notes after the results.", "structure": {"cell": {"a": 3.265, "b": 18.291, "c": 4.515}, "sites": [["Sc", "4c", 0, 0.1202, 0.25], ["Sc", "4c", 0, 0.2862, 0.25], ["In", "4c", 0, 0.4538, 0.25], ["N", "4c", 0, 0.703, 0.25]], "relaxed_in": "r²SCAN", "starting_structure": "a calculated one from the Alexandria database"}, "values": {"log_moment_slope_with_log_volume": 0.24, "hydrostatic_bulk_modulus_GPa": 105}, "ground_state": {"method": "r²SCAN", "program": "dft", "energy_above_hull_meV_per_atom": 80, "magnetic_order": "ferromagnetic", "kind_of_order_is_decided_in_this_method": false}, "notes_on_the_results": {"notes": ["With 2% less and more volume (steps of 0.02 in ln V), and the shape and atoms relaxed, in the same magnetic order, the pressure changes by +2.20 and −2.01 GPa, which is a bulk modulus of 105 GPa. Each 1% of volume changes a by 0.31%, b by 0.44% and c by 0.24%.", "The integral of the spin density's size, which is 0.16 μB per atom, changes by −0.51% when squeezed and by +0.43% when stretched, so d ln m/d ln V is 0.24. The net moment changes by −0.003 and +0.003 μB per formula unit.", "The remaining notes are on the crystal's structure and ground state.", "The magnetic order is undecided, since a rougher run with opposed spins, which are slight within the atomic spheres, ended near or below parallel spins and wasn't followed up. DFT often gives a metal weak moments that the real one lacks, so this one's may not be real."]}, "run_times": {"this_property": ["r²SCAN relaxation in a fixed cell, 6 runs (8 atoms, 640 k-points, spin-polarised): from 18 s (1 step) to 45 s (2 steps) on 16 vCPUs (Intel Xeon), summing to 2.9 min."]}}